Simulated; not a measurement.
{"formula": "Y6Zn23P", "space_group": "Fm-3m", "property": "electric field gradients and quadrupole couplings", "method": {"name": "r²SCAN", "program": "dft", "known_error": "In our tests on 74 crystals, 83 quadrupole couplings of various elements lay typically 10% from the measured ones, and within 25% four times in five, though small ones can be far off."}, "caution": "Some of these results are doubtful; see the notes after them.", "values": {"sites": null}, "structure": {"cell": {"a": 12.655}, "sites": [["Y", "24e", 0.2864, 0, 0], ["Zn", "4a", 0, 0, 0], ["Zn", "24d", 0, 0.25, 0.25], ["Zn", "32f", 0.1254, 0.1254, 0.1254], ["Zn", "32f", 0.3276, 0.3276, 0.3276], ["P", "4b", 0.5, 0.5, 0.5]], "relaxed_in": "r²SCAN", "starting_structure": "a guess, made by putting other elements into another crystal's structure, and relaxing or resizing it with learned potentials"}, "ground_state": {"method": "r²SCAN", "program": "dft", "energy_above_hull_meV_per_atom": 0, "magnetic_order": "none"}, "notes_on_the_results": {"notes": ["The gradients are for atoms at rest. Vzz is the tensor's principal value of largest size, in 10²¹ V/m², and η its asymmetry. C_Q is the size of eQVzz/h, for ⁶⁷Zn, which has spin 5/2 and Q = +122 mb (Stone, IAEA, INDC(NDS)-0833, 2021). A site's number counts its element's sites in the structure's order. None is given as a value, since a gradient at Zn didn't settle.", "Zn1 has no gradient.", "At Zn2, Vzz = −2.83 along ⟨110⟩ and η = 0.61, so ⁶⁷Zn has C_Q = 8.35 MHz and its highest NQR line at 2.36 MHz.", "At Zn3, Vzz = −0.59 along ⟨111⟩ (towards a neighbouring Zn) and η = 0, so ⁶⁷Zn has C_Q = 1.73 MHz and its highest NQR line at 0.520 MHz.", "The gradient at Zn4 didn't settle, since its Vzz of about −0.07 changes by 0.21 on a coarser mesh of k-points.", "Vzz at other sites: Y +1.23, P 0 by symmetry.", "At another element's site that isn't called unsure, a coarser mesh of k-points may change the gradient by up to a quarter, or by 0.04 × 10²¹ V/m² where it is small."]}, "run_times": {"this_property": ["r²SCAN single point with electric field gradients (30 atoms, 6×6×6 k-mesh): 15 s on 16 vCPUs (Intel Xeon).", "r²SCAN single point with electric field gradients (30 atoms, 5×5×5 k-mesh): 26 s on 4 vCPUs (Intel Xeon).", "Together these used 5.7 vCPU-minutes."]}}